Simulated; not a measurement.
{"formula": "CdSO4", "space_group": "Pmn2_1", "property": "relaxed structure and ground state", "method": {"name": "B3LYP", "program": "dft", "in_general": "The crystal is relaxed with density functional theory in a plane-wave PAW code, using B3LYP, a hybrid functional that was fitted to molecules, with a fifth of exact exchange, with spin. DFT starts from a learned potential's guess (PET-MAD or PET-OMat) where that lies near the starting structure, and from the starting structure too where the guess goes far. A few collinear magnetic orders are tried wherever a moment survives, and the relaxation keeps the starting symmetry unless such an order lowers it. All this is at 0 K, for perfectly ordered crystals, without zero-point energy, spin–orbit coupling, a Hubbard U or long-range dispersion forces. Here r²SCAN relaxes each crystal first and searches its magnetic orders. B3LYP then relaxes it again on a coarser k-mesh, and its energy is corrected to the usual mesh by the change that r²SCAN shows between the two. In HSE06, where we tested it, that leaves an error of about 2 meV per atom in an insulator, and up to 20 in a metal. Where both functionals give a crystal no moments and a gap of over 0.15 eV, and r²SCAN shows that the coarser mesh displaces its structure, that is corrected in the same way.", "caveats": ["This is the usual orthorhombic CdSO₄. We have no sound structure of the trigonal form that has also been reported."]}, "values": {"volume_Å3_per_atom": 13.01, "density_g_per_cm3": 4.43, "formation_energy_eV_per_atom": -1.406, "band_gap_eV": 5.27, "least_direct_gap_eV": 5.44, "magnetic_order": "none"}, "structure": {"cell": {"a": 6.543, "b": 4.869, "c": 4.9}, "sites": [["Cd", "2a", 0, 0.1207, 0], ["S", "2a", 0, 0.6719, 0.4581], ["O", "2a", 0, 0.379, 0.3887], ["O", "2a", 0, 0.704, 0.7567], ["O", "4b", 0.1808, 0.8128, 0.3342]], "relaxed_in": "B3LYP", "starting_structure": "a measured one from the Crystallography Open Database", "before_relaxation": {"space_group": "Pmn2_1", "cell": {"a": 6.558, "b": 4.698, "c": 4.719}, "sites": [["Cd", "2a", 0, 0.1416, 0], ["S", "2a", 0, 0.6657, 0.4806], ["O", "2a", 0, 0.36, 0.4203], ["O", "2a", 0, 0.7009, 0.7921], ["O", "4b", 0.1798, 0.8052, 0.3513]]}}, "measured": ["Measured at an unlisted temperature: a = 6.558 Å, b = 4.698 Å and c = 4.719 Å (Zeitschrift für Kristallographie 153, 121, 1980; COD 8103529). The relaxed volume is 7.4% larger. In the measured cell, the relaxed fractional coordinates put every atom within 0.14 Å of its measured place."], "notes_on_the_results": {"notes": ["Relaxed CdSO₄: space group Pmn2_1, 12 atoms in the primitive cell, 13.01 Å³ per atom, 4.43 g/cm³", "Neighbours: Cd has 6 O at 2.26 to 2.52 Å. S has 4 O (2 at 1.47 and 2 at 1.50 Å). O1 has 1 S at 1.47 Å and 1 Cd at 2.28 Å (S–O–Cd 137°). O2 has 1 S at 1.47 Å and 1 Cd at 2.35 Å (S–O–Cd 127°). O3 has 1 S at 1.50 Å and 2 Cd at 2.26 and 2.52 Å.", "Formation energy: −1.406 eV per atom, from hcp Cd (space group P6_3/mmc), orthorhombic S₈ (space group Fddd) and O₂ molecules.", "Magnetism: no moments.", "r²SCAN had relaxed the crystal to 12.24 Å³ per atom.", "Band gap (B3LYP): 5.27 eV, indirect, from the zone-boundary point k = (0, 0.5, 0) to Γ. The least direct gap is 5.44 eV, at Γ. On this structure r²SCAN's gap is 3.80 eV, and its least direct gap is 3.97 eV. Here k is in the reciprocal axes of the conventional cell."]}, "run_times": {"this_calculation": ["r²SCAN single point, 4 runs (12 atoms): from 5 s (24 k-points) to 13 s (240 k-points) on 4 vCPUs (AMD EPYC), summing to 44 s.", "r²SCAN relaxation (12 atoms, 72 k-points, 6 steps): 14 s on 4 vCPUs (AMD EPYC).", "B3LYP relaxation (12 atoms, 24 k-points, 8 steps): 42 s on 16 vCPUs (AMD EPYC).", "r²SCAN single point with band energies, 2 runs (12 atoms, 72 k-points): 7 s (bands at 19 k-points) and 13 s (bands at 103 k-points) on 4 vCPUs (AMD EPYC).", "B3LYP single point with band energies (12 atoms, 32 k-points, bands at 1 k-point): 15 s on 16 vCPUs (AMD EPYC).", "Together these used 20 vCPU-minutes."]}}